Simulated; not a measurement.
{"formula": "Sr2PtAuAl4", "space_group": "Amm2", "property": "Bader charges", "method": {"name": "r²SCAN, with Bader's analysis of the density", "program": "our DFT code", "known_error": "In our tests on over 100 crystals, our DFT code's and VASP's mean charges of an element differed by 0.01 e in the median, and by about 0.3 e at most, in perchlorates, where our DFT code's match a calculation with all the electrons."}, "notes": ["Sites are numbered by element in the order of the structure's list, and are given only where an element's atoms differ by 0.05 e or more.", "A Bader charge is not an oxidation state: in a salt it's usually smaller, and in an alloy it also counts how the atoms share the space.", "Our own script averages the atoms' charges, and gives any maximum of the density on a bond between two like atoms of a non-metal or metalloid to those atoms.", "Electrons between the atoms, as in an electride, count as an atom's unless the density has a maximum there.", "The values leave out spin–orbit coupling."], "structure": {"cell": {"a": 7.359, "b": 4.255, "c": 11.594}, "sites": [["Sr", "2a", 0, 0, 0], ["Sr", "2b", 0.5, 0, 0.1], ["Pt", "2a", 0, 0, 0.2695], ["Au", "2b", 0.5, 0, 0.8268], ["Al", "4c", 0.1838, 0, 0.7259], ["Al", "4c", 0.3042, 0, 0.373]], "relaxed_in": "r²SCAN", "starting_structure": "a calculated one from the Open Quantum Materials Database"}, "values": {"mean_charges_e": {"Sr": 1.35, "Pt": -3.9, "Au": -3.29, "Al": 1.12}, "charges_of_unlike_sites_e": {"Al1": 1.18, "Al2": 1.07}, "mean_basin_volumes_Å3": {"Sr": 20.4, "Pt": 39.7, "Au": 37.9, "Al": 15.8}}, "ground_state": {"method": "r²SCAN", "program": "our DFT code", "energy_above_hull_meV_per_atom": 19, "magnetic_order": "none"}, "run_times": {"this_property": ["Our DFT code, r²SCAN single point with Bader charges (8 atoms, 540 k-points): 41 s on 4 vCPUs (AMD EPYC)."]}}